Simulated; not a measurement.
{"formula": "C16H18O6", "space_group": "P-1", "property": "effective masses", "method": {"name": "r²SCAN+rVV10 without spin–orbit coupling or phonons, as the bare bands' conductivity masses, averaged over each edge's carriers at 300 K", "program": "The DFT code and BoltzTraP2 26.3.1"}, "notes": ["A carrier's mass is the harmonic mean over directions.", "The distance to the next band is the least at one k-point, among the states within 0.1 eV of the edge.", "Values are capped at 50 mₑ. A heavier mass is only rough, and the interpolation's noise can make it far too light.", "Coordinates of k are in the reciprocal axes of the conventional cell.", "The remaining notes are on the crystal's structure and ground state.", "In a crystal of molecules, the gap in r²SCAN+rVV10 was typically 35 to 45% narrower than by G₀W₀ in our tests."], "values": {"electron_mass_mₑ": 4.6, "electron_masses_by_direction_mₑ": {"at 13° from a": 2.5, "at 15° from b": 4.2, "normal to the ab plane": "over 50"}, "electron_density_of_states_mass_mₑ": 4.3, "effective_density_of_conduction_states_at_300_K_per_cm3": 2.3e+20, "conduction_bottom_at": "zone-boundary point k = (0, 0.5, −0.5)", "distance_to_the_next_conduction_band_eV": 1.37, "hole_mass_mₑ": 4.7, "hole_masses_by_direction_mₑ": {"along a": 1.6, "at 10° from the normal to the ab plane": "over 50", "at 11° from b": "over 50"}, "hole_density_of_states_mass_mₑ": 9.0, "effective_density_of_valence_states_at_300_K_per_cm3": 6.7e+20, "valence_top_at": "zone-boundary point k = (0.5, 0, 0)", "distance_to_the_next_valence_band_eV": 0.46}, "structure": {"cell": {"a": 4.741, "b": 5.569, "c": 13.343, "alpha": 102.32, "beta": 93.86, "gamma": 91.8}, "sites": [["C", "2i", -0.0138, 0.3373, 0.1839], ["C", "2i", 0.121, 0.1212, 0.1602], ["C", "2i", 0.2044, 0.6266, 0.7356], ["C", "2i", 0.3162, 0.2564, 0.5361], ["C", "2i", 0.3159, 0.0628, 0.0787], ["C", "2i", 0.3413, 0.2067, 0.0055], ["C", "2i", 0.4982, 0.3478, 0.635], ["C", "2i", 0.4774, 0.8544, 0.072], ["H", "2i", 0.0611, -0.0016, 0.7386], ["H", "2i", 0.0252, 0.4867, 0.1461], ["H", "2i", 0.1715, 0.396, 0.5219], ["H", "2i", 0.1933, 0.0903, 0.5402], ["H", "2i", 0.2136, 0.3652, 0.0073], ["H", "2i", 0.4486, 0.2135, 0.4713], ["H", "2i", 0.3693, 0.7943, 0.3456], ["H", "2i", 0.3706, 0.4894, 0.367], ["H", "2i", 0.4666, 0.7452, 0.1298], ["O", "2i", 0.0809, 0.9423, 0.2105], ["O", "2i", 0.2585, 0.7807, 0.6839], ["O", "2i", 0.3215, 0.4072, 0.7208]], "relaxed_in": "r²SCAN+rVV10", "starting_structure": "a measured one from the Crystallography Open Database"}, "ground_state": {"method": "r²SCAN+rVV10", "program": "dft", "energy_above_hull_meV_per_atom": 178, "magnetic_order": "none"}, "notes_on_the_results": {"notes": ["Electrons, whose edge lies at the zone-boundary point k = (0, 0.5, −0.5): 2.46 mₑ at 13° from a, 4.18 at 15° from b and 870 normal to the ab plane, with a harmonic mean of 4.63. Their density-of-states mass, with all bands and valleys, is 4.32 mₑ. At the edge's own wavevector, the next band lies 1.63 eV higher. Among the states within 0.1 eV of the edge, that vertical distance falls to about 1.37 eV.", "Holes, whose edge lies at the zone-boundary point k = (0.5, 0, 0): 1.56 mₑ along a, 450 at 10° from the normal to the ab plane and 2700 at 11° from b, with a harmonic mean of 4.67. Their density-of-states mass, with all bands and valleys, is 8.96 mₑ. At the edge's own wavevector, the next band lies 0.51 eV lower. Among the states within 0.1 eV of the edge, that vertical distance falls to about 0.46 eV.", "The remaining notes are on the crystal's structure and ground state.", "Its volume ends 9% smaller than in the measured structure from which it began. The calculation leaves out thermal and zero-point expansion."], "on_the_method": {"known_error": "We have no test on crystals of molecules or on bands as narrow as its electrons' and holes', whose masses depend strongly on the functional, and whose real carriers often hop as small polarons."}}, "run_times": {"this_property": ["r²SCAN+rVV10 single point with band energies, 4 runs (40 atoms, 32 k-points): from 9 s (bands at 91 k-points) to 22 s (bands at 320 k-points) on 16 vCPUs (AMD EPYC), summing to 68 s.", "BoltzTraP2, band interpolation and Boltzmann transport (40 atoms, 3 bands, 355 irreducible k-points): 4 s on 4 vCPUs (AMD EPYC).", "Together these used 18 vCPU-minutes."]}}